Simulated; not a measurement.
{"formula": "Mn2RuSn", "space_group": "I-4m2", "property": "plasma frequency and Fermi velocity", "method": {"name": "r²SCAN", "program": "The DFT code and BoltzTraP2 26.3.1", "known_error": "In our tests on 28 metals, its plasma frequencies missed the measured ones by 13% in the median and were mostly too high, most of all in the magnets Fe and FeSn, at 1.7 and 2.6 times the measured."}, "notes": ["BoltzTraP2 interpolated the bands from 301 irreducible k-points. The sums over the Fermi surface are at 300 K, without spin–orbit coupling. The plasma frequency is Drude's, unscreened. All electrons are taken to have one mean free path λ, which isn't calculated. Correlations that make electrons heavier are left out.", "These are the figures of the magnetic order that is given, and can change much with that order.", "The remaining notes are on the crystal's structure and ground state.", "r²SCAN can give a metal moments that are too large, or that the real one lacks, and can choose the wrong order.", "r²SCAN's large moments on Mn made several metals' volumes over 5% too large in our tests."], "caution": "The crystal's structure or ground state is in some doubt; see the notes after the results.", "values": {"plasma_frequency_eV": 3.37, "rms_fermi_velocity_1e5_m_per_s": 4.47, "resistivity_times_mean_free_path_1e-16_ohm_m2": 21.1, "lowest_plasma_frequency_eV": 3.24, "highest_plasma_frequency_eV": 3.62, "resistivity_times_mean_free_path_along_best_axis_1e-16_ohm_m2": 17.8, "resistivity_times_mean_free_path_along_worst_axis_1e-16_ohm_m2": 23.2, "spin_polarisation_of_current_percent": 82}, "structure": {"cell": {"a": 3.977, "c": 7.804}, "sites": [["Mn", "2a", 0, 0, 0], ["Mn", "2c", 0, 0.5, 0.25], ["Ru", "2b", 0, 0, 0.5], ["Sn", "2d", 0, 0.5, 0.75]], "relaxed_in": "r²SCAN", "starting_structure": "a calculated one from the Materials Project"}, "ground_state": {"method": "r²SCAN", "program": "dft", "energy_above_hull_meV_per_atom": 0, "magnetic_order": "ferrimagnetic"}, "notes_on_the_results": {"notes": ["The plasma frequency is 3.24 eV in the ab plane and 3.62 along c, with a root mean square of 3.37.", "The resistivity times λ is 23.2 × 10⁻¹⁶ Ω m² in the ab plane and 17.8 along c, with a harmonic mean of 21.1.", "The mean plasma frequency is 1.00 eV for the spin of the positive moments and 3.22 eV for the spin of the negative moments, which add in squares. In these sums the two spins have 0.04 and 0.29 states per eV and atom, with root-mean-square velocities of 3.79 and 4.56 × 10⁵ m/s. With one relaxation time, the current's spin polarisation is 82%, in favour of the spin of the negative moments.", "The remaining notes are on the crystal's structure and ground state.", "The crystal's relaxation began in space group F-43m with 4 atoms in the primitive cell, and didn't keep that symmetry.", "Its opposed Mn moments are equal, as in an antiferromagnet, and it counts as ferrimagnetic only because no symmetry relates their sites.", "Against the structure on which the magnetic orders were first compared, the lowest one's relaxation strains the crystal by up to 21.2%."]}, "run_times": {"this_property": ["r²SCAN single point with band energies, 3 runs (4 atoms, 3,456 k-points, spin-polarised): from 12 s (bands at 114 k-points) to 17 s (bands at 301 k-points) on 16 vCPUs (AMD EPYC), summing to 45 s.", "BoltzTraP2, band interpolation and Boltzmann transport, 2 runs (4 atoms): 6 s (7 bands, 114 irreducible k-points) and 9 s (8 bands, 301 irreducible k-points) on 4 vCPUs (AMD EPYC).", "Together these used 13 vCPU-minutes."]}}